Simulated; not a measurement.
{"formula": "Ca2Zn5Sn", "space_group": "Cmcm", "property": "relaxed structure and formation energy", "method": {"name": "r²SCAN", "program": "dft", "known_error": "On alloys and other crystals with few anions or none in our tests, it missed measured formation enthalpies by 0.05 eV per atom and volumes by 1.5% on average. Its competing phases and elements may have used any of our builds. Put on one zero, their energies agreed within 0.13 meV per atom in nine of ten, but about one magnetic run in fifty ended in another state."}, "notes": ["A learned potential took the relaxation's first steps, and DFT finished it. No distortion of lower symmetry was looked for, except any that an order of spins or orbitals brings, so the crystal may be unstable against one.", "The values with spin–orbit coupling rest on a further run, with no atom moved. All the others leave it out.", "The hull is built from a list of measured and predicted phases of these elements, in the same method. Most of those were relaxed by a learned potential and then loosely by DFT, which in a few left the potential's cell as it was.", "The states at the Fermi level are averaged over about 0.1 eV.", "A label such as Ca1 counts that element's sites, in the structure's order.", "The formation energy is relative to fcc Ca, hcp Zn and grey Sn.", "Our list of phases has no other structure of this formula, so none was compared.", "r²SCAN puts grey tin, the reference for Sn, about 0.1 eV per atom too far below white tin, the metal (against the real difference in Mehl et al., arXiv:2010.07168). So a metal's formation energy can be about 0.1 eV too high for each Sn atom, as our fit to measured intermetallics also finds, with a wide scatter. That changes its energy above the hull only where elemental Sn is a competing phase."], "structure": {"cell": {"a": 4.428, "b": 16.179, "c": 9.122}, "sites": [["Ca", "4a", 0, 0, 0], ["Ca", "4c", 0, 0.2011, 0.25], ["Zn", "4c", 0, 0.3916, 0.25], ["Zn", "8f", 0, 0.1858, 0.6116], ["Zn", "8f", 0, 0.3429, 0.5133], ["Sn", "4c", 0, 0.5567, 0.25]], "relaxed_in": "r²SCAN", "before_relaxation": {"source": "a calculated one, made by putting other elements into a structure from the Materials Project or the Crystallography Open Database and relaxing it with the learned potential PET-OMat", "space_group": "Cmcm", "cell": {"a": 4.479, "b": 16.527, "c": 9.229}, "sites": [["Ca", "4a", 0, 0, 0], ["Ca", "4c", 0, 0.1997, 0.25], ["Zn", "4c", 0, 0.3904, 0.25], ["Zn", "8f", 0, 0.1885, 0.6107], ["Zn", "8f", 0, 0.3451, 0.5149], ["Sn", "4c", 0, 0.5528, 0.25]]}}, "values": {"formation_energy_eV_per_atom": -0.356, "energy_above_hull_meV_per_atom": 41, "cohesive_energy_eV_per_atom": 2.2, "band_gap_eV": 0.0, "states_at_fermi_level_per_eV_per_atom": 0.49, "unenhanced_sommerfeld_coefficient_mJ_per_K2_per_mol_of_atoms": 1.15, "density_g_per_cm3": 5.34, "volume_Å3_per_atom": 20.42, "magnetic_order": "none", "formation_energy_with_spin_orbit_eV_per_atom": -0.357, "band_gap_with_spin_orbit_eV": 0.0, "states_at_fermi_level_with_spin_orbit_per_eV_per_atom": 0.49, "dimensions_of_bonding": 3, "is_polar": false, "nearest_neighbours_Å": {"Zn–Zn": 2.52, "Zn–Sn": 2.67, "Ca–Zn": 3.08}, "neighbours": {"Ca1": "10 Zn (2 at 3.17, 4 at 3.37 and 4 at 3.63 Å) and 4 Sn at 3.31 Å", "Ca2": "13 Zn at 3.08 to 3.32 Å and 2 Sn at 3.22 Å", "Zn1": "6 Zn (2 at 2.53 and 4 at 2.84 Å), 1 Sn at 2.67 Å and 5 Ca (1 at 3.08 and 4 at 3.63 Å)", "Zn2": "6 Zn at 2.52 to 2.84 Å and 4 Ca (2 at 3.14, 1 at 3.17 and 1 at 3.31 Å)", "Zn3": "4 Zn (3 at 2.53 and 1 at 2.69 Å), 1 Sn at 2.70 Å and 5 Ca (2 at 3.17, 1 at 3.32 and 2 at 3.37 Å)", "Sn": "3 Zn (1 at 2.67 and 2 at 2.70 Å) and 6 Ca (2 at 3.22 and 4 at 3.31 Å)"}, "shortest_distances_of_other_pairs_Å": {"Ca–Ca": 3.97}, "lowest_mixture_of_other_formulas": [{"formula": "CaZn5", "space_group": "P6/mmm", "share_of_atoms": 0.625, "formation_energy_eV_per_atom": -0.263, "structure_is_from": "the Materials Project"}, {"formula": "CaZnSn", "space_group": "P6_3mc", "share_of_atoms": 0.312, "formation_energy_eV_per_atom": -0.59, "structure_is_from": "the Materials Project"}, {"formula": "Ca2Sn", "space_group": "Pnma", "share_of_atoms": 0.062, "formation_energy_eV_per_atom": -0.766, "structure_is_from": "the Materials Project"}], "energy_above_that_mixture_meV_per_atom": 41}, "notes_on_the_results": {"notes": ["The relaxed crystal is itself among the listed phases, one from Alexandria.", "No lower state came from starting with parallel spins."]}, "run_times": {"relaxation_and_ground_state": ["The learned potential PET-MAD, first guess at the structure, which DFT may not use (16 atoms): 14 s on 4 vCPUs (AMD EPYC).", "r²SCAN single point, 2 runs (16 atoms): 16 s (120 k-points, light settings) and 19 s (45 k-points, spin-polarised) on 4 vCPUs (AMD EPYC).", "r²SCAN single point, 3 runs (16 atoms): from 15 s (120 k-points, spin-polarised, light settings) to 16 s (270 k-points) on 16 vCPUs (AMD EPYC), summing to 46 s.", "r²SCAN relaxation, 2 runs (16 atoms): 20 s (108 k-points, 6 steps) and 23 s (270 k-points, 4 steps) on 16 vCPUs (AMD EPYC).", "r²SCAN single point with band energies (16 atoms, 144 k-points, bands at 133 k-points): 22 s on 16 vCPUs (AMD EPYC).", "r²SCAN single point with density of states (16 atoms, 80 k-points, 640-point k-mesh for the density of states): 18 s on 16 vCPUs (AMD EPYC).", "r²SCAN+SOC single point with density of states (16 atoms, 80 k-points, 640-point k-mesh for the density of states): 50 s on 16 vCPUs (AMD EPYC).", "Together these used 51 vCPU-minutes."]}}